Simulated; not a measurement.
{"formula": "Sc3CrO6", "space_group": "R-3", "property": "relaxed structure and ground state", "method": {"name": "r²SCAN+D4", "program": "dft", "in_general": "The crystal is relaxed with density functional theory in a plane-wave PAW code, using r²SCAN+D4, with spin. That is r²SCAN, a meta-GGA functional, with the D4 correction for dispersion forces. DFT starts from a learned potential's guess (PET-MAD or PET-OMat) where that lies near the starting structure, and from the starting structure too where the guess goes far. A few collinear magnetic orders are tried wherever a moment survives, and the relaxation keeps the starting symmetry unless such an order lowers it. All this is at 0 K, for perfectly ordered crystals, without zero-point energy, spin–orbit coupling or a Hubbard U. D4 adds an attraction between pairs of atoms, whose strength goes by their elements, their numbers of neighbours and their estimated charges, and a term for triples. For many elements the pairs' strength can change abruptly with the number of neighbours, which put steps of up to 40 meV per atom in the energies of their measured crystals as we scaled the cells. Such steps turned up with Be, Na, Mg, K, Ca, Cr, Mn, Fe, Co, Ni, Rb, Sr, Tc, Ru, Pd, In, Sn, Cs, Ba, Eu, Re, Os, Tl and Pb, though seldom with some of them. Smaller ones, of up to about 7 meV per atom, also turned up with some of the other elements, most often Mo and W."}, "notes": ["The dispersion term of r²SCAN+D4 can change abruptly with an atom's number of neighbours. As we scaled measured crystals' cells, this put steps of up to 41 meV per atom in the energies of some with Cr. We didn't check this crystal or its elements' references for such a step. One could make its cell and energy wrong."], "structure": {"cell": {"a": 8.75, "c": 10.183}, "sites": [["Sc", "18f", 0.0428, 0.2674, 0.2047], ["Cr", "3a", 0, 0, 0], ["Cr", "3b", 0, 0, 0.5], ["O", "18f", 0.0245, 0.2083, 0.4007], ["O", "18f", 0.0274, 0.1868, 0.8788]], "relaxed_in": "r²SCAN+D4", "starting_structure": "a calculated one from the Alexandria database", "before_relaxation": {"space_group": "R-3", "cell": {"a": 8.86, "c": 10.345}, "sites": [["Sc", "18f", 0.0423, 0.267, 0.2058], ["Cr", "3a", 0, 0, 0], ["Cr", "3b", 0, 0, 0.5], ["O", "18f", 0.025, 0.2104, 0.4011], ["O", "18f", 0.0273, 0.1868, 0.8772]]}}, "values": {"volume_Å3_per_atom": 11.25, "density_g_per_cm3": 4.17, "formation_energy_eV_per_atom": -3.566, "band_gap_eV": 3.04, "least_direct_gap_eV": 3.06, "magnetic_order": "antiferromagnetic", "net_spin_moment_μB_per_formula_unit": 0.0, "largest_atomic_spin_moment_μB": 2.42}, "notes_on_the_results": {"notes": ["Relaxed Sc₃CrO₆: space group R-3, 20 atoms in the primitive cell, 11.25 Å³ per atom, 4.17 g/cm³", "Neighbours: Sc has 6 O at 2.05 to 2.17 Å. Cr1 has 6 O at 1.96 Å [CrO₆ octahedron, angles 85 to 95°]. Cr2 has 6 O at 2.00 Å [CrO₆ octahedron, angles 83 to 97°]. O1 has 1 Cr at 2.00 Å and 3 Sc (1 at 2.05, 1 at 2.16 and 1 at 2.17 Å). O2 has 1 Cr at 1.96 Å and 3 Sc (1 at 2.09, 1 at 2.10 and 1 at 2.13 Å). The shortest Sc–Cr distance is 3.01 Å and Sc–Sc 3.22 Å.", "Formation energy: −3.566 eV per atom, from hcp Sc (space group P6_3/mmc, ferromagnetic in r²SCAN+D4, unlike the real metal; the moments lower it by about 40 meV per atom), antiferromagnetic bcc Cr (space group Im-3m) and O₂ molecules.", "Magnetism: undecided, since the lowest states are too close to rank with confidence. One has a net moment of 1.5 μB per formula unit, and the results here are for another, which is antiferromagnetic, with no net moment. Spins are opposed in half of the Cr1–Cr2 pairs at 5.09 Å and in half at 5.33 Å. The spins form (001) layers 1.7 Å apart, two up and two down. The moments within atomic spheres, whose radii are about 0.4 of each atom's shortest bond and so grow with it, are Cr1 ±2.36, Cr2 ±2.42 μB.", "This is the lowest state found from eight collinear starts. On the structure relaxed from parallel spins, rougher runs with fewer k-points give the states these energies in meV per Cr, by the share of pairs that are opposed: this order (half of Cr1–Cr2 at 5.09 Å, half at 5.33 Å, all of Cr1–Cr1 at 6.09 Å and all of Cr2–Cr2 at 6.09 Å), −0.7; none of Cr1–Cr2 at 5.09 Å, 2/3 at 5.33 Å, 2/3 of Cr1–Cr1 at 6.09 Å and 2/3 of Cr2–Cr2 at 6.09 Å, −0.4; all of Cr1–Cr2 at 5.09 Å, 1/3 at 5.33 Å, 2/3 of Cr1–Cr1 at 6.09 Å and 2/3 of Cr2–Cr2 at 6.09 Å, −0.3; parallel, 0. With the full k-points, and relaxed only where that promised a gain, this state lies 0.7 meV per Cr below parallel spins. Relaxing this order promised next to no gain, so its structure is the one to which the parallel start relaxed. The gap depends on the order: in r²SCAN+D4 and on the same k-points, the other state, with a net moment of 1.5 μB per formula unit, has a gap that is 0.13 eV narrower. In the rougher runs, an opposed order at −0.7 meV per Cr has a gap in r²SCAN+D4 that is 0.20 eV wider than parallel spins'. The list leaves out further states, from −0.3 up.", "Band gap (r²SCAN+D4): 3.04 eV, indirect. The least direct gap is 3.06 eV. That is in the zone of the magnetic cell, which is twice as large as the crystal's primitive cell and folds its bands."]}, "run_times": {"this_calculation": ["The learned potential PET-OMat, first guess at the structure, which DFT may not use (20 atoms): 12 s on 4 vCPUs (AMD EPYC).", "r²SCAN+D4 single point, 5 runs: from 6 s (20 atoms, 32 k-points, spin-polarised, light settings) to 19 s (40 atoms, 16 k-points, spin-polarised, light settings) on 4 vCPUs, summing to 60 s.", "r²SCAN+D4 single point, 10 runs (spin-polarised): from 7 s (20 atoms, 196 k-points) to 67 s (80 atoms, 54 k-points) on 16 vCPUs, summing to 3.2 min.", "r²SCAN+D4 relaxation (20 atoms, 54 k-points, spin-polarised, 5 steps): 9 s on 16 vCPUs (Intel Xeon).", "r²SCAN+D4 single point with band energies, 2 runs (40 atoms, 108 k-points, spin-polarised): 48 s (bands at 41 k-points) and 72 s (bands at 43 k-points) on 16 vCPUs (AMD EPYC).", "Together these used 91 vCPU-minutes."]}}